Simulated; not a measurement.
{"material": "monolayer Sb₂Te₃ on W(100)", "family": "contacts to monolayer semiconductors", "design": {"channel": "Sb2Te3", "contact": "W", "face": "(100)"}, "method": "r²SCAN+rVV10 with PAW at 420 eV and 0.1 eV of Gaussian smearing relaxes one sheet on a slab at least 6.5 Å thick, from a structure that the learned potential PET-MAD has chosen and relaxed. A metal's values are the mean of two thicknesses. The free sheet's band edges are HSE06's, with spin–orbit shifts from r²SCAN in VASP.", "check_against_measurements": {"summary": "Against published spectra of 18 monolayers on clean conductors (such as those of Bruix et al.), hole barriers were 0.20 eV off (root mean square, and 0.64 at worst), and the change from one channel to another 0.13 eV off, while three monolayer transistors' electron barriers (Xing et al. and Liu et al.) were 0.16 to 0.63 eV under the calculated ones. The change from one contact to another is much less sure: in those spectra it was 0.23 eV off, no better than predicting no change (0.20), and in devices, mostly of thicker flakes that were calculated as one sheet, it was 0.34 eV off against 0.42, a gain that rests on one laboratory's series, with only 5 of 14 large calculated changes measured at half their size or more. One more measured contact gave no result, as its relaxation didn't settle. A later comparison, with one spectrum each of MoSSe, WSSe, PtTe₂, phosphorene, arsenene and PbI₂ (such as that of Sakano et al.), was worse: their hole barriers were 0.38 eV off (0.73 for phosphorene), and a change of channel 0.41 eV, against 0.73 for predicting none. Beyond those, only the dichalcogenides of Mo and W, PtSe₂, InSe and GaSe were compared. The other properties, the metallic compounds and most of the other contacts weren't.", "properties": {"electron barrier": {"bar": "missed, with an error of 0.23 eV in a change of contact in spectra, against 0.20 for predicting no change, though it met the bar in devices and, over all the spectra, for a change of channel", "least_change_taken_as_resolved": "0.45 eV"}, "hole barrier": {"bar": "missed, with an error of 0.23 eV in a change of contact in spectra, against 0.20 for predicting no change, though it met the bar in devices and, over all the spectra, for a change of channel", "least_change_taken_as_resolved": "0.45 eV"}}, "failed": {"a barrier's change between two contacts, against spectra": "an error in a change of 0.23 eV, against a bar of 0.40 and 0.20 for predicting no change, though it beat that against devices"}}, "no_result": "The atoms were still rearranging after 12 steps of relaxation.", "run_times": ["starting structure from the learned potential PET-MAD, 2 runs (174 to 193 atoms): 178 to 231 s each on 16 vCPUs (AMD EPYC).", "r²SCAN+rVV10 relaxation in our DFT code, 6 runs (174 to 193 atoms): 3,992 to 6,869 s each on 60 vCPUs (AMD EPYC, Intel Xeon).", "r²SCAN+rVV10 single point in our DFT code (174 atoms): 291 s on 60 vCPUs (AMD EPYC).", "r²SCAN+rVV10 single points on the whole and its two parts in our DFT code (174 atoms): 1,171 s on 60 vCPUs (Intel Xeon)."]}